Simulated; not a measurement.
{"formula": "RhAs2", "space_group": "P2_1/c", "property": "pair of antisites", "of": {"defect": "As and Rh on each other's sites", "charge": 0}, "method": {"name": "r²SCAN supercell, relaxed in a fixed cell", "program": "our DFT code", "known_error": "It wasn't checked against measurement; in our tests larger cells changed it by up to 0.52 eV, and may change it by more where the two atoms aren't neighbours or leave their sites."}, "notes": ["Two nearby atoms of unlike elements, from among As and Rh, were exchanged in a supercell of 72 atoms that repeats every 11.3 Å, and all atoms were relaxed in the fixed cell.", "Only the neutral defect was calculated, though in a crystal with a gap a charged one may cost less.", "An element's sites are numbered in the order in which the structure lists them."], "caution": "The crystal's structure or ground state is in some doubt; see the notes after the results.", "values": {"energy_to_exchange_two_nearby_atoms_eV": 4.3}, "structure": {"cell": {"a": 6.092, "b": 6.106, "c": 6.178, "beta": 114.17}, "sites": [["Rh", "4e", 0.2278, 0.0009, 0.2114], ["As", "4e", 0.1614, 0.1291, 0.8182], ["As", "4e", 0.3434, 0.6274, 0.1311]], "relaxed_in": "r²SCAN", "starting_structure": "a calculated one from the Materials Project"}, "ground_state": {"method": "r²SCAN", "program": "our DFT code", "energy_above_hull_meV_per_atom": 0, "magnetic_order": "none"}, "notes_on_the_results": {"notes": ["The cheapest pair is As2–Rh (2.50 Å), whose exchange takes 4.30 eV.", "The mean distance to the atoms that were nearest to each site goes from 2.50 to 2.48 Å with Rh on As2's site (2 As and 2 Rh, which end at 2.31 to 2.60 Å) and from 2.47 to 2.54 Å with As on Rh's site (5 As and 1 Rh, which end at 2.45 to 2.60 Å).", "The crystal's gap in r²SCAN is 0.43 eV, and the swap leaves no level deep in it, and no free electrons or holes.", "A learned potential (PET-OMat) gave DFT its first guesses, and found no other low minimum by pushing the atoms around this pair, leaving aside any in which it goes back. Also relaxed: As1–Rh (2.44 Å) from its first guess, 0.45 eV higher; As2–Rh (2.51 Å), 0.55 eV higher; As1–Rh (2.42 Å), 0.58 eV higher; As1–Rh (2.44 Å) from a pushed guess, 0.66 eV higher.", "The remaining notes are on the crystal's structure and ground state.", "An estimate puts this formula's other structure higher. It rests on a stored DFT result in ABINIT's r²SCAN, shifted by a fit to the scale of our DFT code's r²SCAN. Only the shift depends on a structure that a learned potential relaxed.", "In r²SCAN, a gap as narrow as this crystal's is often half the real one, or less."]}, "run_times": {"this_property": ["The learned potential PET-OMat, relaxations of a supercell with an antisite pair (72 atoms, 4 defect positions): 81 s on 16 vCPUs (AMD EPYC).", "Our DFT code, r²SCAN relaxation in a fixed cell, 3 runs (72 atoms, 8 k-points): from 5 s (5 steps) to 6 s (7 steps) on one H100 GPU, summing to 17 s.", "Our DFT code, r²SCAN relaxation in a fixed cell, 3 runs (72 atoms, 8 k-points): from 55 s (5 steps) to 86 s (7 steps) on 16 vCPUs, summing to 3.6 min.", "Our DFT code, r²SCAN single point, 10 runs: from 19 s (12 atoms, 48 k-points) to 10 min (72 atoms, 8 k-points, spin-polarised) on 4 vCPUs, summing to 50 min.", "Our DFT code, r²SCAN single point, 2 runs (72 atoms, 8 k-points, spin-polarised): 62 to 67 s each on 16 vCPUs (AMD EPYC).", "Together these used 5.2 vCPU-hours and 17 s of an H100.", "Its runs, timed or not, include those on the perfect crystal."]}}